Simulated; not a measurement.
{"formula": "Ni2RhZn3", "space_group": "Cmmm", "property": "relaxed structure and formation energy", "method": {"name": "r²SCAN", "program": "dft", "known_error": "On alloys and other crystals with few anions or none in our tests, it missed measured formation enthalpies by 0.05 eV per atom and volumes by 1.5% on average. Its competing phases and elements may have used any of our builds. Put on one zero, their energies agreed within 0.13 meV per atom in nine of ten, but about one magnetic run in fifty ended in another state."}, "notes": ["A learned potential took the relaxation's first steps, and DFT finished it. No distortion of lower symmetry was looked for, except any that an order of spins or orbitals brings, so the crystal may be unstable against one.", "The hull is built from a list of measured and predicted phases of these elements, in the same method. Most of those were relaxed by a learned potential and then loosely by DFT, which in a few left the potential's cell as it was.", "In our tests the cohesive energies of 22 transition metals missed by 0.4 eV per atom on average, and a compound carries its elements' errors in proportion.", "The states at the Fermi level are averaged over about 0.1 eV.", "A label such as Ni1 counts that element's sites, in the structure's order.", "The formation energy is relative to ferromagnetic fcc Ni, fcc Rh and hcp Zn.", "Our list of phases has no other structure of this formula, so none was compared."], "structure": {"cell": {"a": 4.107, "b": 12.32, "c": 5.769}, "sites": [["Ni", "2a", 0, 0, 0], ["Ni", "2d", 0, 0, 0.5], ["Ni", "4i", 0, 0.3335, 0], ["Rh", "4j", 0, 0.3355, 0.5], ["Zn", "4l", 0, 0.5, 0.2418], ["Zn", "8n", 0, 0.1648, 0.2405]], "relaxed_in": "r²SCAN", "before_relaxation": {"source": "a calculated one from the Alexandria database", "space_group": "Cmmm", "cell": {"a": 4.171, "b": 12.518, "c": 5.846}, "sites": [["Ni", "2a", 0, 0, 0], ["Ni", "2d", 0, 0, 0.5], ["Ni", "4i", 0, 0.3334, 0], ["Rh", "4j", 0, 0.3352, 0.5], ["Zn", "4l", 0, 0.5, 0.2423], ["Zn", "8n", 0, 0.1647, 0.2409]]}}, "values": {"formation_energy_eV_per_atom": -0.332, "energy_above_hull_meV_per_atom": 0, "cohesive_energy_eV_per_atom": 3.53, "band_gap_eV": 0.0, "states_at_fermi_level_per_eV_per_atom": 0.26, "unenhanced_sommerfeld_coefficient_mJ_per_K2_per_mol_of_atoms": 0.61, "density_g_per_cm3": 9.47, "volume_Å3_per_atom": 12.16, "magnetic_order": "none", "dimensions_of_bonding": 3, "is_polar": false, "nearest_neighbours_Å": {"Ni–Zn": 2.46, "Rh–Zn": 2.52}, "neighbours": {"Ni1": "8 Zn (4 at 2.46 and 4 at 2.48 Å) and 6 Ni (2 at 2.88 and 4 at 2.90 Å)", "Ni2": "8 Zn (4 at 2.52 and 4 at 2.54 Å), 2 Ni at 2.88 Å and 4 Rh at 2.89 Å", "Ni3": "8 Zn (6 at 2.48 and 2 at 2.50 Å), 2 Rh at 2.88 Å and 4 Ni (2 at 2.90 and 2 at 2.91 Å)", "Rh": "8 Zn (2 at 2.52, 4 at 2.54 and 2 at 2.58 Å), 4 Ni (2 at 2.88 and 2 at 2.89 Å) and 2 Rh at 2.94 Å", "Zn1": "6 Ni (4 at 2.48 and 2 at 2.54 Å), 2 Rh at 2.52 Å and 5 Zn (1 at 2.79 and 4 at 2.89 Å)", "Zn2": "5 Ni at 2.46 to 2.52 Å, 3 Rh (2 at 2.54 and 1 at 2.58 Å) and 6 Zn at 2.77 to 2.99 Å"}, "lowest_mixture_of_other_formulas": [{"formula": "NiRhZn2", "space_group": "Fm-3m", "share_of_atoms": 0.667, "formation_energy_eV_per_atom": -0.37, "structure_is_from": "the Materials Project"}, {"formula": "NiZn", "space_group": "P4/mmm", "share_of_atoms": 0.333, "formation_energy_eV_per_atom": -0.254, "structure_is_from": "the Materials Project"}], "energy_above_that_mixture_meV_per_atom": -1}, "notes_on_the_results": {"notes": ["The relaxed crystal is itself among the listed phases, one from Alexandria.", "No lower state came from starting with parallel spins."]}, "run_times": {"relaxation_and_ground_state": ["The learned potential PET-OMat, first guess at the structure, which DFT may not use (12 atoms): 7 s on 4 vCPUs (Intel Xeon).", "r²SCAN single point, 5 runs (12 atoms): from 15 s (216 k-points, light settings) to 34 s (576 k-points) on 4 vCPUs (AMD EPYC), summing to 2.0 min.", "r²SCAN relaxation (12 atoms, 270 k-points, 5 steps): 10 s on 16 vCPUs (AMD EPYC).", "r²SCAN single point with band energies (12 atoms, 320 k-points, bands at 256 k-points): 18 s on 16 vCPUs (AMD EPYC).", "Together these used 16 vCPU-minutes."]}}